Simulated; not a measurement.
{"series": "Cl in place of C at the dislocations of 3C-SiC", "what_changes": "the dislocation", "about": "These values are gathered from the members' own records, and the series may have further members that aren't given here. A pair of members is compared in the methods that have both. The methods disagree on it if two put it in opposite orders, each by more than any stated margin, and it's otherwise too close to tell if one is within that margin. Signs are counted likewise. A percentage is null where the mean size is within the margin. Agreement between methods doesn't show that they're right.", "quantities": [{"quantity": "the binding energy at the best place found, with the Fermi level at mid-gap unless a note says otherwise, in eV (positive for attraction)", "methods_and_checks": ["Plane-wave PAW DFT, on periodic arrays of dislocations 1 to 4 nm apart. r²SCAN relaxed the structures, and the other methods are single points. This kind of calculation missed its small check against measurements. In Si, r²SCAN binds neutral O 44% and neutral B 90% more strongly than measured, and neutral Au 53% more weakly, though measurements average over sites. A weaker check of sites, mostly against images of nitride alloys, passed with 9 of 10: in eight cases in GaN, AlN and diamond (four from one experiment) r²SCAN puts the solute on the observed side of the core, as its size alone would, and in GaN it picks the dislocation that gathers more Al, but not the one that gathers more Mg. Binding energies in other hosts, and the charge levels, are unchecked."], "members": [{"member": "90° Shockley partial (C core; double period)", "note": "Its charge is +2 at the core and +3 in the perfect crystal.", "r²SCAN": 2.14, "HSE06": 1.79, "dielectric-dependent r²SCAN hybrid": 2.13}, {"member": "90° Shockley partial (Si core; double period)", "note": "Its charge is +3 at the core and +3 in the perfect crystal.", "r²SCAN": 1.48, "HSE06": 1.43, "dielectric-dependent r²SCAN hybrid": 1.52}, {"member": "30° Shockley partial (C core)", "note": "Its charge is +1 at the core and +3 in the perfect crystal.", "r²SCAN": 2.95, "HSE06": 2.47, "dielectric-dependent r²SCAN hybrid": 2.84}, {"member": "30° Shockley partial (Si core)", "note": "Its charge is +3 at the core and +3 in the perfect crystal.", "r²SCAN": 1.03, "HSE06": 1.0, "dielectric-dependent r²SCAN hybrid": 1.04}, {"member": "Lomer edge dislocation (C core)", "note": "Its charge is +3 at the core and +3 in the perfect crystal. Its record lists doubts.", "r²SCAN": 1.25, "HSE06": 1.3, "dielectric-dependent r²SCAN hybrid": 1.27}, {"member": "Lomer edge dislocation (Si core)", "note": "Its charge is +3 at the core and +3 in the perfect crystal. Its record lists doubts.", "r²SCAN": 3.55, "HSE06": 3.5, "dielectric-dependent r²SCAN hybrid": 3.66}, {"member": "perfect screw dislocation (glide set)", "note": "Its charge is +2 at the core and +3 in the perfect crystal.", "r²SCAN": 2.03, "HSE06": 1.68, "dielectric-dependent r²SCAN hybrid": 1.99}], "agreement": {"margin": 0.03, "all methods": {"on_each_member's_sign": {"agree": 7, "disagree": 0}, "on_each_pair's_order": {"agree": 21, "disagree": 0}}, "HSE06 against r²SCAN": {"on_each_member's_sign": {"agree": 7, "disagree": 0}, "on_each_pair's_order": {"agree": 21, "disagree": 0}, "mean_difference": -0.18, "mean_absolute_difference_as_percent_of_the_mean_size": 9.4, "mean_absolute_difference_in_changes_between_members_as_percent_of_their_mean_size": 21.8}, "dielectric-dependent r²SCAN hybrid against r²SCAN": {"on_each_member's_sign": {"agree": 7, "disagree": 0}, "on_each_pair's_order": {"agree": 21, "disagree": 0}, "mean_difference": 0.00286, "mean_absolute_difference_as_percent_of_the_mean_size": 2.4, "mean_absolute_difference_in_changes_between_members_as_percent_of_their_mean_size": 7.3}}}]}